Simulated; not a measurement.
{"material": "amorphous Si₇₀Al₃₀ oxynitride with 15% N", "nominal_atomic_percent": {"Al": 11.03, "N": 9.49, "O": 53.76, "Si": 25.73}, "how_its_cells_were_made": "The learned potential PET-MAD-S 1.6 cooled 6 melts of about 99 atoms (starting temperature 4000 to 4400 K) at 88 to 98 K/ps, with its pressure corrected to DFT's, to 45% of their starting temperature, and then to 300 K in a few ps. VASP, in r²SCAN+rVV10 without spin, then relaxed each glass's atoms and volume at 0 K. Springs kept the hot anions from pairing. So fast a quench leaves more disorder than a real glass has, and the composition may really crystallise or unmix.", "cell": "Number 6 of 6. One cell's values scatter about the glass's.", "atoms_in_the_cell": {"Al": 12, "N": 10, "O": 55, "Si": 26}, "structure": {"method": "A learned potential's quench, last relaxed in r²SCAN+rVV10 by our DFT code.", "cubic_cell_side_angstrom": 10.968, "positions_angstrom": {"Al": [[4.09, 8.15, 9.25], [10.69, 8.33, 5.16], [6.02, 1.5, 7.98], [0.57, 5.94, 7.09], [1.6, 2.28, 2.5], [4.16, 8.46, 6.12], [4.48, 1.58, 10.33], [4.9, 2.97, 4.8], [7.08, 6.94, 1.97], [7.29, 4.68, 4.41], [7.77, 9.64, 7.59], [10.45, 3.31, 5.17]], "N": [[7.93, 5.2, 6.11], [1.81, 2.33, 7.46], [3.43, 4.59, 7.57], [6.58, 10.95, 6.99], [0.68, 4.21, 6.32], [4.03, 5.4, 1.16], [4.39, 10.02, 2.48], [8.87, 7.11, 1.44], [7.85, 7.83, 7.23], [5.05, 1.08, 4.71]], "O": [[5.26, 7.2, 6.31], [0.53, 8.87, 8.71], [0.73, 1.47, 1.23], [6.85, 8.59, 3.05], [9.29, 8.92, 4.38], [8.72, 9.84, 1.96], [3.08, 1.43, 2.91], [0.08, 8.78, 1.6], [6.36, 3.24, 3.57], [2.45, 4.38, 10.22], [0.83, 9.25, 6.13], [3.12, 8.55, 7.66], [3.21, 8.32, 4.69], [9.02, 3.81, 4.23], [7.46, 10.76, 4.32], [6.2, 6.83, 0.43], [5.7, 8.36, 8.59], [4.06, 2.77, 0.51], [10.07, 5.45, 10.54], [6.29, 5.68, 8.05], [8.46, 1.96, 2.51], [5.78, 1.21, 2.14], [10.59, 3.38, 8.86], [2.36, 1.3, 10.0], [2.23, 10.36, 0.76], [0.83, 7.62, 3.87], [7.01, 3.26, 0.94], [6.52, 3.02, 7.35], [3.21, 3.23, 5.18], [10.21, 6.92, 6.13], [9.47, 8.95, 10.49], [2.49, 7.64, 1.88], [0.04, 2.67, 3.51], [5.67, 4.43, 5.48], [4.88, 7.34, 2.83], [9.66, 5.68, 8.07], [5.35, 9.44, 4.99], [2.02, 3.81, 1.87], [5.64, 4.51, 10.16], [2.15, 10.76, 7.85], [0.38, 6.14, 1.73], [9.21, 10.24, 8.29], [4.69, 0.01, 10.91], [0.09, 0.05, 10.1], [7.16, 5.76, 3.15], [9.57, 4.27, 1.73], [1.81, 6.65, 6.07], [4.0, 6.38, 9.59], [8.15, 3.91, 9.59], [6.25, 1.97, 9.75], [3.89, 8.6, 10.88], [2.88, 5.89, 3.69], [10.12, 2.16, 6.45], [4.25, 1.39, 8.44], [1.41, 6.13, 8.61]], "Si": [[2.61, 1.22, 8.37], [6.8, 3.42, 10.33], [5.18, 8.84, 3.38], [9.59, 4.58, 9.3], [6.87, 2.38, 2.28], [1.58, 9.3, 7.55], [6.27, 7.24, 7.55], [6.53, 4.56, 6.88], [3.08, 4.02, 0.71], [0.92, 7.57, 2.18], [8.78, 6.44, 6.84], [3.81, 9.94, 0.78], [8.16, 9.57, 3.46], [10.3, 9.78, 9.38], [1.3, 0.54, 0.09], [2.77, 5.29, 8.9], [5.07, 5.85, 10.85], [6.16, 10.94, 5.33], [2.5, 3.69, 6.56], [0.22, 2.88, 7.44], [9.48, 8.66, 1.11], [9.88, 5.76, 1.14], [4.5, 0.71, 3.07], [3.58, 6.49, 2.34], [9.53, 3.12, 2.83], [2.25, 7.03, 4.64]]}}, "density": {"method": "The volume that VASP's r²SCAN+rVV10 gave after the learned potential's quench.", "known_error": "It was 4% from the measured density (root mean square) in 45 oxide glasses and dense films.", "g_per_cm3": 2.61}, "thermal_conductivity": {"method": "Calculated by the harmonic theory of Allen and Feldman, in r²SCAN+rVV10 without spin, by our plane-wave PAW DFT code. That relaxed the cell's atoms again at its volume, to 0.003 eV/Å, and found its force constants by perturbation theory, at 500 eV and Γ. They were interpolated to 4×4×4 wavevectors, with the long-ranged forces of the Born charges. A mode's diffusivity sums its couplings to the others by the heat flux, and we gave that sum's delta function a Gaussian's standard deviation of 1.5 meV, which is four spacings of the lower half of the modes. The modes have Bose–Einstein statistics, and the structure is frozen at every temperature. Anharmonicity, the long free paths of sound waves, any electrons' heat and a film's interfaces are left out.", "known_error": "It usually reads low, and it failed its check on films. For about 55 bulk oxide glasses at room temperature, it gave a median 0.8 of the measured value, and 0.65 to 1.1 for eight in ten. About a quarter of those were measured as diffusivities, which we multiplied by our own heat capacities. For 19 oxide and nitride films the median was 0.8 too, but that range was 0.5 to 1.6, and it predicted the changes between one laboratory's films no better than assuming none. In–Zn and In–Ga–Zn oxides read 0.45 to 0.75, and no oxide of Hf or Zr could be checked. Other temperatures are nearly unchecked, and the cold values can be much lower still, as Si₃N₄'s was at 100 K.", "at_300_k_w_per_m_k": 1.04, "along_x_y_and_z_at_300_k_w_per_m_k": [1.12, 0.869, 1.12], "by_temperature_w_per_m_k": {"100 K": 0.466, "150 K": 0.682, "200 K": 0.838, "250 K": 0.952, "300 K": 1.04, "400 K": 1.15, "500 K": 1.22, "600 K": 1.27}}, "dielectric_response": {"method": "Perturbation theory in r²SCAN+rVV10 by our DFT code, on a shifted 2×2×2 mesh, with the ions' part from the harmonic modes at Γ. One soft mode can dominate that part in a cell.", "known_error": "These weren't themselves checked against measurements. In 356 oxide cells both constants were a median 2% above those of a method in VASP, whose static constant erred by about 25% against measured oxides. That one was 1.6 to 1.8 times too high for five of nine films with much La or Zr, and only 0.4 to 0.6 of the four highest measured constants, those of Nb₂O₅, SrTa₂O₆, LaLuO₃ and a bismuth borate.", "electronic_dielectric_constant": 2.61, "static_dielectric_constant": 5.81, "mean_born_charges_e": {"Al": 2.76, "N": -2.02, "O": -1.73, "Si": 3.16}}, "run_times": ["r²SCAN+rVV10 relaxation, perturbation theory with a field and Allen–Feldman sums in our DFT code (103 atoms): 403 s on 16 vCPUs (AMD EPYC)."]}